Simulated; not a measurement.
{"material": "amorphous Ge₂₇As₂₃Se₃₁S₁₉", "nominal_atomic_percent": {"As": 23.0, "Ge": 27.0, "S": 19.0, "Se": 31.0}, "how_its_cells_were_made": "A learned potential (a NEP) cooled 6 melts of about 100 atoms (starting temperature 1200 K) at 0.7 K/ps, under 0.3 GPa, and another, PET-MAD, annealed them. VASP, in r²SCAN+rVV10 without spin, then relaxed each glass's atoms and volume at 0 K. The melts were cooled under a load, which was chosen to bring six trial glasses near their measured densities. So fast a quench leaves more disorder than a real glass has, and the composition may really crystallise or unmix.", "cells": 6, "density": {"method": "The volume that VASP's r²SCAN+rVV10 gave after the learned potential's quench.", "known_error": "It was about 4% under the measured density in 32 chalcogenide glasses and films.", "g_per_cm3": 4.03}, "thermal_conductivity": {"method": "Calculated by the harmonic theory of Allen and Feldman, in r²SCAN+rVV10 without spin, by our plane-wave PAW DFT code. That relaxed each cell's atoms again at its volume, to 0.003 eV/Å, and found its force constants by perturbation theory, at 300 eV and Γ. They were interpolated to 4×4×4 wavevectors, with the long-ranged forces of the Born charges. A mode's diffusivity sums its couplings to the others by the heat flux, and we gave that sum's delta function a Gaussian's standard deviation of 0.47 to 0.52 meV, which is four spacings of the lower half of the modes. The modes have Bose–Einstein statistics, and the structure is frozen at every temperature. Anharmonicity, the long free paths of sound waves, any electrons' heat and a film's interfaces are left out.", "known_error": "It usually reads low, and it failed its check on changes. For about 35 chalcogenide glasses and films at room temperature, it gave a median of about 0.75 of the measured value, and 0.6 to 1.15 for eight in ten. Most bulk selenides read about 0.7, as did Ge₂Sb₂Te₅, the best-measured film, while one laboratory's films and two Te-rich glasses mostly read high. It followed the changes among bulk Ge–Ga–Se glasses, but among like tellurides it did worse than assuming none. Other temperatures are unchecked, and many such glasses soften or crystallise below 600 K.", "numerical_tests": "In tests on about ten chalcogenide cells, another k-point moved the value at 300 K by up to 4%, and the recommended 500 eV by about 1% at most. Leaving out the Born charges' forces lowered it by 2 to 6%. VASP's force constants, with our own sum, gave 7% more in one cell. Twice the atoms moved GeSe₂'s by −1 ± 3%.", "at_300_k_w_per_m_k": 0.166, "its_standard_error_over_the_cells": 0.006, "by_cell_at_300_k_w_per_m_k": {"1": 0.173, "2": 0.158, "3": 0.155, "4": 0.189, "5": 0.168, "6": 0.154}, "thermal_diffusivity_at_300_k_mm2_per_s": 0.12, "by_temperature_w_per_m_k": {"100 K": 0.146, "150 K": 0.157, "200 K": 0.162, "250 K": 0.165, "300 K": 0.166, "400 K": 0.168, "500 K": 0.168, "600 K": 0.169}}, "minimum_thermal_conductivity": {"method": "Cahill and Pohl's formula, for comparison, with the speeds of sound from Voigt's averages of VASP's r²SCAN+rVV10 elastic constants. For those a learned potential proposed how the ions follow a strain.", "known_error": "It reads high. For about 35 chalcogenides, the value at 300 K was a median 1.3 times the measured one, and 1.1 to 2.1 for eight in ten. Such cells' Young's moduli average about 14% under the measured ones, so the speeds are probably a little low.", "longitudinal_and_transverse_speeds_km_per_s": [2.59, 1.42], "at_300_k_w_per_m_k": 0.32, "at_high_temperature_w_per_m_k": 0.33}, "thermodynamics": {"method": "Our harmonic sums over the same r²SCAN+rVV10 modes of our DFT code, at constant volume.", "known_error": "They weren't checked against measurements. They leave out anharmonicity, expansion, the glass transition and the configurational entropy.", "heat_capacity_j_per_g_k": {"100 K": 0.231, "150 K": 0.287, "200 K": 0.317, "250 K": 0.334, "300 K": 0.344, "400 K": 0.355, "500 K": 0.36, "600 K": 0.363}, "vibrational_entropy_at_300_k_j_per_k_and_mole_of_atoms": 36.8, "zero_point_energy_mev_per_atom": 31.9}, "vibrations": {"method": "Our sums over the same harmonic r²SCAN+rVV10 modes and Allen–Feldman diffusivities of our DFT code, with the cells pooled. A participation ratio is 1 where all atoms share a mode's energy equally.", "known_error": "They weren't checked against measurements. In four cells of various glasses, VASP's wavenumbers agreed within about 5 cm⁻¹ (root mean square). So small a cell describes the lowest band poorly, and overstates a localised mode's participation ratio.", "columns": ["per cent of the modes", "their mean diffusivity in mm²/s", "per cent of the conductivity at 300 K", "their mean participation ratio at Γ", "per cent of the infrared intensity at Γ, by the Born charges of every cell"], "by_wavenumber_per_cm": {"0 to 50": [11.6, 0.36, 37.6, 0.43, 0.8], "50 to 100": [21.5, 0.194, 37.1, 0.44, 3.8], "100 to 150": [17.3, 0.103, 15.6, 0.37, 7.0], "150 to 200": [9.1, 0.036, 2.8, 0.16, 9.2], "200 to 250": [14.5, 0.024, 2.8, 0.14, 16.5], "250 to 300": [12.9, 0.024, 2.5, 0.12, 18.3], "300 to 350": [5.0, 0.016, 0.6, 0.05, 17.9], "350 to 400": [6.7, 0.023, 1.1, 0.06, 23.4], "400 to 450": [1.2, 0.005, 0.0, 0.04, 3.0]}}, "dielectric_response": {"method": "Perturbation theory in r²SCAN+rVV10 by our DFT code, on one shifted k-point, with the ions' part from the harmonic modes at Γ. One soft mode can dominate that part in a cell, so these are medians over every cell.", "known_error": "These weren't checked against measurements, and defect levels in a quenched cell's gap can inflate them. In 99 chalcogenide cells the electronic constant was a median 6% above that of a method in VASP, and the static one 9%. In cell 4, the program warned that the k-points may be too few for this response.", "electronic_dielectric_constant": 7.47, "static_dielectric_constant": 11.3, "mean_born_charges_e": {"As": 0.48, "Ge": 2.29, "S": -1.68, "Se": -1.34}}, "run_times": ["r²SCAN+rVV10 relaxation, perturbation theory with a field and Allen–Feldman sums in our DFT code, 6 runs (96 to 104 atoms): 737 to 1,015 s each on 16 vCPUs (AMD EPYC)."]}